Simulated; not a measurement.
{"formula": "Y2MgHfO6", "space_group": "R3", "property": "band gap", "method": {"name": "HSE06, without phonons or spin–orbit coupling, but for the values that name the coupling", "program": "dft"}, "notes": ["The change that spin–orbit coupling makes to the gap is from HSE06 made self-consistent with it."], "structure": {"cell": {"a": 5.545, "c": 14.296}, "sites": [["Y", "3a", 0, 0, 0], ["Y", "3a", 0, 0, 0.4987], ["Mg", "3a", 0, 0, 0.7194], ["Hf", "3a", 0, 0, 0.2182], ["O", "9b", 0.0606, 0.3505, 0.2851], ["O", "9b", 0.0621, 0.7025, 0.7861]], "relaxed_in": "r²SCAN", "starting_structure": "a calculated one from the Alexandria database"}, "values": {"band_gap_eV": 6.37, "gap_type": "direct", "valence_top_at": "Γ", "conduction_bottom_at": "Γ", "least_direct_gap_eV": 6.37, "band_gap_with_spin_orbit_eV": 6.36, "least_direct_gap_with_spin_orbit_eV": 6.36}, "ground_state": {"method": "r²SCAN", "program": "dft", "energy_above_hull_meV_per_atom": 66, "band_gap_eV": 5.39, "band_gap_with_spin_orbit_eV": 5.39, "magnetic_order": "none"}, "notes_on_the_results": {"on_the_method": {"known_error": "In our tests on 19 crystals other than halides to which it gave over 6 eV, HSE06 missed the measured gap, mostly an edge of absorption, by 0.65 eV on average, and was usually too narrow."}}, "run_times": {"this_property": ["HSE06 single point with band energies (10 atoms, 50 k-points, bands at 5 k-points): 21 s on 16 vCPUs (AMD EPYC).", "HSE06 single point (10 atoms, 3×3×3 k-mesh): 6 s on 16 vCPUs (AMD EPYC).", "HSE06+SOC single point (10 atoms, 3×3×3 k-mesh): 34 s on 16 vCPUs (AMD EPYC).", "Together these used 16 vCPU-minutes."]}}